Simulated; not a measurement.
{"formula": "Ac3Pa2N5S2", "space_group": "I4/mmm", "property": "refractive index and optical absorption", "method": {"name": "r²SCAN by independent particles, moved to HSE06's gap, without excitons, local fields, phonons or spin–orbit coupling", "program": "dft", "known_error": "In our tests on 54 crystals with direct gaps over 1.2 eV, it missed the refractive index measured below the gap by 3% on average, while Abbe numbers were about a quarter too high, and absorption near the edge was often only half the measured."}, "notes": ["If p, d or f levels of Pa form a band edge, spin–orbit coupling mixes them, which can brighten a weak or forbidden transition, though not one that parity forbids, and can shrink the spread between polarisations. r²SCAN misplaces the f levels of Pa, so the transitions from or to them are unreliable.", "The onsets share the error of HSE06's gap. In our three tests on gaps that end in an empty f level, HSE06 without spin–orbit coupling lay 0 to 1.1 eV above the measured optical gap.", "Coordinates of k are in the reciprocal axes of the conventional cell.", "The remaining notes are on the crystal's structure and ground state.", "Few compounds of Pa have been made, so a missing competing phase is likelier than usual.", "The gap in r²SCAN is typically 20 to 30% too narrow, by our tests.", "With spin–orbit coupling a gap in r²SCAN is usually too narrow, so it needn't be nearer the real one than the gap without."], "caution": "Some of these results are doubtful; see the notes after them.", "structure": {"cell": {"a": 4.415, "c": 24.79}, "sites": [["Ac", "2a", 0, 0, 0], ["Ac", "4e", 0, 0, 0.1707], ["Pa", "4e", 0, 0, 0.4106], ["N", "2b", 0, 0, 0.5], ["N", "8g", 0, 0.5, 0.0977], ["S", "4e", 0, 0, 0.295]], "relaxed_in": "r²SCAN", "starting_structure": "a calculated one from the Alexandria database"}, "values": {"refractive_index_at_long_wavelengths": 2.6, "electronic_permittivity": 6.77, "refractive_index_at_589_nm": 2.75, "refractive_index_at_589_nm_by_polarisation": {"across c": 2.77, "along c": 2.7}, "birefringence_at_long_wavelengths": 0.05, "birefringence_at_589_nm": 0.061, "abbe_number": null, "onset_of_direct_absorption_at_1_per_μm_eV": 3.17, "onset_above_band_gap_eV": 1.23, "onset_of_direct_absorption_at_10_per_μm_eV": 4.01, "direct_absorption_at_589_nm_per_μm": 0.021, "efficiency_of_an_ideal_solar_cell_0.5_μm_thick_by_direct_absorption_percent": 4.3}, "ground_state": {"method": "r²SCAN", "program": "dft", "energy_above_hull_meV_per_atom": 33, "magnetic_order": "none"}, "notes_on_the_results": {"notes": ["Every transition is moved up by 0.73 eV, which makes the least direct gap 1.94 eV, as in HSE06. That is also its band gap.", "The transition across r²SCAN's least direct gap, at the zone-boundary point k = (0, 0, 1), is forbidden or nearly so: its Kane energy 2|p|²/m is under 0.01 eV. The first transition at that point whose mean Kane energy is 1 eV or more lies 2.69 eV higher.", "Direct absorption that is under 1 per μm, but can still matter in a thick piece, begins at the least direct gap of 1.94 eV.", "Some polarisation reaches 1 per μm at 2.83 eV, and at 3.21 eV all of them do, a spread of 0.37 eV. By axis, it is first reached at 2.83 eV across c and 3.21 eV along c. In between, the strongest absorption falls back to 1.0 per μm, at 3.11 eV.", "Up to 9 eV, the mean ε₂, smoothed by 0.1 eV, has peaks of 11 at 5.6 eV and 10 at 6.4 eV.", "Light of 589 nm lies above the direct gap, so the index there is the real part of a complex one, which we haven't tested and which can change fast with the wavelength. The mean index rises by 0.1242 from 656 to 486 nm, for an Abbe number of 14.1, which doesn't count, since the crystal absorbs at or near those wavelengths.", "Sunlight (AM1.5G) offers 15.9 mA/cm² above the band gap of 1.94 eV, of which a film 500 nm thick on a mirror, with no reflection at its front, absorbs 2.9. With only the radiative loss of a perfect absorber with that gap, a film's efficiency would be 4.3%.", "Spin–orbit coupling, which is left out, narrows the least direct gap by 0.52 eV, and may move the onsets by as much. The absorption at 589 nm could then be much stronger. A solar cell's efficiency could be far from this one."]}, "run_times": {"this_property": ["HSE06 single point (12 atoms, 72 k-points): 1.8 min on 16 vCPUs (Intel Xeon).", "r²SCAN single point with independent-particle optics, 2 runs (12 atoms, 100 k-points): 21 s (1 k-point for the optics, 78 empty bands) and 8.1 min (107 empty bands, k·p interpolation between the k-points) on 4 vCPUs (Intel Xeon).", "Together these used 62 vCPU-minutes."]}}